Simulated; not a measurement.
{"series": "recombinative desorption, as the reaction changes (crystal: In₀.₅Ga₀.₅P; face: (110); cover of the other sites: none; site: two bonded surface atoms)", "what_changes": "the reaction", "about": "These values are gathered from the members' own records, and the series may have further members that aren't given here. A pair of members is compared in the methods that have both. The methods disagree on it if two put it in opposite orders, each by more than any stated margin, and it's otherwise too close to tell if one is within that margin. Signs are counted likewise. A percentage is null where the mean size is within the margin. Agreement between methods doesn't show that they're right.", "quantities": [{"quantity": "the barrier from the lowest earlier minimum on the surface to the saddle, in eV", "methods_and_checks": ["Plane-wave PAW DFT on slabs in the DFT code, with no zero-point terms. A learned potential proposed the structures, r²SCAN+rVV10 converged them, and any other method is a single point on those. This sort of step missed our check against measurements. Against 6 measured barriers to the desorption of H₂ from Si, Ge and diamond, and of HCl and HBr from Ge, with zero-point terms added and the lowest of our mechanisms for each, r²SCAN+rVV10 was off by 0.33 eV on average (15% of their mean size), and too high in 4. On the same structures the error was 0.34 eV (15%) in HSE06-D3(BJ), 0.43 eV (19%) in rev-vdW-DF2, 0.49 eV (21%) in RPBE. Of 8 differences over 0.3 eV between those cases, r²SCAN+rVV10 had the right sign in 8, and was off by 0.63 eV (39%) on average. Most of the references rest on desorption peaks with an assumed prefactor, and are uncertain by about 15%. The largest misses, on diamond, are each for one mechanism. RPBE has no dispersion term, so can put a state that dispersion binds, as it does a large adsorbed molecule, far too high. The methods' agreement is therefore also counted without it."], "members": [{"member": "CH₃* + H* → CH₄(g), at two bonded surface atoms (Ga–CH₃ and P–H)", "note": "Its own record lists a doubt.", "r²SCAN+rVV10": 1.75, "HSE06-D3(BJ)": 1.84, "rev-vdW-DF2": 1.68, "RPBE": 1.7, "ωB97M-V": 2.02}, {"member": "H* + H* → H₂(g), at two bonded surface atoms (Ga–H and P–H)", "note": "Its own record lists a doubt.", "r²SCAN+rVV10": 1.61, "HSE06-D3(BJ)": 1.69, "rev-vdW-DF2": 1.54, "RPBE": 1.52, "ωB97M-V": 1.87}], "agreement": {"margin": 0.03, "all methods but RPBE": {"on_each_member's_sign": {"agree": 2, "disagree": 0}, "on_each_pair's_order": {"agree": 1, "disagree": 0}}, "all methods": {"on_each_member's_sign": {"agree": 2, "disagree": 0}, "on_each_pair's_order": {"agree": 1, "disagree": 0}}, "HSE06-D3(BJ) against r²SCAN+rVV10": {"on_each_member's_sign": {"agree": 2, "disagree": 0}, "on_each_pair's_order": {"agree": 1, "disagree": 0}, "mean_difference": 0.085, "mean_absolute_difference_as_percent_of_the_mean_size": 5.1, "mean_absolute_difference_in_changes_between_members_as_percent_of_their_mean_size": 7.1}, "rev-vdW-DF2 against r²SCAN+rVV10": {"on_each_member's_sign": {"agree": 2, "disagree": 0}, "on_each_pair's_order": {"agree": 1, "disagree": 0}, "mean_difference": -0.07, "mean_absolute_difference_as_percent_of_the_mean_size": 4.2, "mean_absolute_difference_in_changes_between_members_as_percent_of_their_mean_size": 0.0}, "ωB97M-V against r²SCAN+rVV10": {"on_each_member's_sign": {"agree": 2, "disagree": 0}, "on_each_pair's_order": {"agree": 1, "disagree": 0}, "mean_difference": 0.265, "mean_absolute_difference_as_percent_of_the_mean_size": 15.8, "mean_absolute_difference_in_changes_between_members_as_percent_of_their_mean_size": 7.1}, "RPBE against r²SCAN+rVV10": {"on_each_member's_sign": {"agree": 2, "disagree": 0}, "on_each_pair's_order": {"agree": 1, "disagree": 0}, "mean_difference": -0.07, "mean_absolute_difference_as_percent_of_the_mean_size": 4.2, "mean_absolute_difference_in_changes_between_members_as_percent_of_their_mean_size": 28.6}}}, {"quantity": "the largest rise on the whole way from the reactants to the products, any desorption included, in eV", "methods_and_checks": ["Plane-wave PAW DFT on slabs in the DFT code, with no zero-point terms. A learned potential proposed the structures, r²SCAN+rVV10 converged them, and any other method is a single point on those. This sort of step missed our check against measurements. Against 6 measured barriers to the desorption of H₂ from Si, Ge and diamond, and of HCl and HBr from Ge, with zero-point terms added and the lowest of our mechanisms for each, r²SCAN+rVV10 was off by 0.33 eV on average (15% of their mean size), and too high in 4. On the same structures the error was 0.34 eV (15%) in HSE06-D3(BJ), 0.43 eV (19%) in rev-vdW-DF2, 0.49 eV (21%) in RPBE. Of 8 differences over 0.3 eV between those cases, r²SCAN+rVV10 had the right sign in 8, and was off by 0.63 eV (39%) on average. Most of the references rest on desorption peaks with an assumed prefactor, and are uncertain by about 15%. The largest misses, on diamond, are each for one mechanism. RPBE has no dispersion term, so can put a state that dispersion binds, as it does a large adsorbed molecule, far too high. The methods' agreement is therefore also counted without it."], "members": [{"member": "CH₃* + H* → CH₄(g), at two bonded surface atoms (Ga–CH₃ and P–H)", "note": "Its own record lists a doubt.", "r²SCAN+rVV10": 1.75, "HSE06-D3(BJ)": 1.84, "rev-vdW-DF2": 1.68, "RPBE": 1.7, "ωB97M-V": 2.02}, {"member": "H* + H* → H₂(g), at two bonded surface atoms (Ga–H and P–H)", "note": "Its own record lists a doubt.", "r²SCAN+rVV10": 1.61, "HSE06-D3(BJ)": 1.69, "rev-vdW-DF2": 1.54, "RPBE": 1.52, "ωB97M-V": 1.87}], "agreement": {"margin": 0.03, "all methods but RPBE": {"on_each_member's_sign": {"agree": 2, "disagree": 0}, "on_each_pair's_order": {"agree": 1, "disagree": 0}}, "all methods": {"on_each_member's_sign": {"agree": 2, "disagree": 0}, "on_each_pair's_order": {"agree": 1, "disagree": 0}}, "HSE06-D3(BJ) against r²SCAN+rVV10": {"on_each_member's_sign": {"agree": 2, "disagree": 0}, "on_each_pair's_order": {"agree": 1, "disagree": 0}, "mean_difference": 0.085, "mean_absolute_difference_as_percent_of_the_mean_size": 5.1, "mean_absolute_difference_in_changes_between_members_as_percent_of_their_mean_size": 7.1}, "rev-vdW-DF2 against r²SCAN+rVV10": {"on_each_member's_sign": {"agree": 2, "disagree": 0}, "on_each_pair's_order": {"agree": 1, "disagree": 0}, "mean_difference": -0.07, "mean_absolute_difference_as_percent_of_the_mean_size": 4.2, "mean_absolute_difference_in_changes_between_members_as_percent_of_their_mean_size": 0.0}, "ωB97M-V against r²SCAN+rVV10": {"on_each_member's_sign": {"agree": 2, "disagree": 0}, "on_each_pair's_order": {"agree": 1, "disagree": 0}, "mean_difference": 0.265, "mean_absolute_difference_as_percent_of_the_mean_size": 15.8, "mean_absolute_difference_in_changes_between_members_as_percent_of_their_mean_size": 7.1}, "RPBE against r²SCAN+rVV10": {"on_each_member's_sign": {"agree": 2, "disagree": 0}, "on_each_pair's_order": {"agree": 1, "disagree": 0}, "mean_difference": -0.07, "mean_absolute_difference_as_percent_of_the_mean_size": 4.2, "mean_absolute_difference_in_changes_between_members_as_percent_of_their_mean_size": 28.6}}}, {"quantity": "the reaction energy, in eV", "methods_and_checks": ["Plane-wave PAW DFT on slabs in the DFT code, with no zero-point terms. A learned potential proposed the structures, r²SCAN+rVV10 converged them, and any other method is a single point on those. This sort of step missed our check against measurements. Against 6 measured barriers to the desorption of H₂ from Si, Ge and diamond, and of HCl and HBr from Ge, with zero-point terms added and the lowest of our mechanisms for each, r²SCAN+rVV10 was off by 0.33 eV on average (15% of their mean size), and too high in 4. On the same structures the error was 0.34 eV (15%) in HSE06-D3(BJ), 0.43 eV (19%) in rev-vdW-DF2, 0.49 eV (21%) in RPBE. Of 8 differences over 0.3 eV between those cases, r²SCAN+rVV10 had the right sign in 8, and was off by 0.63 eV (39%) on average. Most of the references rest on desorption peaks with an assumed prefactor, and are uncertain by about 15%. The largest misses, on diamond, are each for one mechanism. RPBE has no dispersion term, so can put a state that dispersion binds, as it does a large adsorbed molecule, far too high. The methods' agreement is therefore also counted without it."], "members": [{"member": "CH₃* + H* → CH₄(g), at two bonded surface atoms (Ga–CH₃ and P–H)", "note": "Its own record lists a doubt.", "r²SCAN+rVV10": 0.09, "HSE06-D3(BJ)": 0.15, "rev-vdW-DF2": -0.01, "RPBE": -0.42, "ωB97M-V": 0.12}, {"member": "H* + H* → H₂(g), at two bonded surface atoms (Ga–H and P–H)", "note": "Its own record lists a doubt.", "r²SCAN+rVV10": 0.39, "HSE06-D3(BJ)": 0.44, "rev-vdW-DF2": 0.26, "RPBE": 0.08, "ωB97M-V": 0.43}], "agreement": {"margin": 0.03, "all methods but RPBE": {"on_each_member's_sign": {"agree": 1, "disagree": 0, "too_close_to_tell": 1}, "on_each_pair's_order": {"agree": 1, "disagree": 0}}, "all methods": {"on_each_member's_sign": {"agree": 1, "disagree": 1}, "on_each_pair's_order": {"agree": 1, "disagree": 0}}, "HSE06-D3(BJ) against r²SCAN+rVV10": {"on_each_member's_sign": {"agree": 2, "disagree": 0}, "on_each_pair's_order": {"agree": 1, "disagree": 0}, "mean_difference": 0.055, "mean_absolute_difference_as_percent_of_the_mean_size": 22.9, "mean_absolute_difference_in_changes_between_members_as_percent_of_their_mean_size": 3.3}, "rev-vdW-DF2 against r²SCAN+rVV10": {"on_each_member's_sign": {"agree": 1, "disagree": 0, "too_close_to_tell": 1}, "on_each_pair's_order": {"agree": 1, "disagree": 0}, "mean_difference": -0.115, "mean_absolute_difference_as_percent_of_the_mean_size": 47.9, "mean_absolute_difference_in_changes_between_members_as_percent_of_their_mean_size": 10.0}, "ωB97M-V against r²SCAN+rVV10": {"on_each_member's_sign": {"agree": 2, "disagree": 0}, "on_each_pair's_order": {"agree": 1, "disagree": 0}, "mean_difference": 0.035, "mean_absolute_difference_as_percent_of_the_mean_size": 14.6, "mean_absolute_difference_in_changes_between_members_as_percent_of_their_mean_size": 3.3}, "RPBE against r²SCAN+rVV10": {"on_each_member's_sign": {"agree": 1, "disagree": 1}, "on_each_pair's_order": {"agree": 1, "disagree": 0}, "mean_difference": -0.41, "mean_absolute_difference_as_percent_of_the_mean_size": 170.8, "mean_absolute_difference_in_changes_between_members_as_percent_of_their_mean_size": 66.7}}}]}